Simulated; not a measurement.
{"formula": "CsRbTl2Br8", "space_group": "I-4", "property": "effective masses", "method": {"name": "r²SCAN+rVV10 without spin–orbit coupling or phonons, as the bare bands' conductivity masses, averaged over each edge's carriers at 300 K", "program": "The DFT code and BoltzTraP2 26.3.1", "known_error": "We have no test on bands as narrow as its holes', whose masses depend strongly on the functional, and whose real carriers often hop as small polarons, while in our tests the electrons' masses of 12 semiconductors were 8% off HSE06's."}, "notes": ["A carrier's mass is the harmonic mean over directions.", "The distance to the next band is the least at one k-point, among the states within 0.1 eV of the edge.", "Spin–orbit coupling on its heavy atoms can change the masses markedly.", "Spin–orbit coupling splits a degenerate valence top, and can make the holes' density-of-states mass lighter.", "The remaining notes are on the crystal's structure and ground state.", "The gap of a halide in r²SCAN+rVV10 is typically 25 to 35% too narrow, by our tests."], "values": {"electron_mass_mₑ": 0.71, "electron_masses_by_direction_mₑ": {"in the ab plane": 0.66, "along c": 0.84}, "electron_density_of_states_mass_mₑ": 0.66, "effective_density_of_conduction_states_at_300_K_per_cm3": 1.4e+19, "conduction_bottom_at": "Γ", "distance_to_the_next_conduction_band_eV": 0.51, "hole_mass_mₑ": 5.1, "hole_masses_by_direction_mₑ": {"in the ab plane": 3.5, "along c": 50}, "hole_density_of_states_mass_mₑ": 8.3, "effective_density_of_valence_states_at_300_K_per_cm3": 6e+20, "valence_top_at": "Γ", "distance_to_the_next_valence_band_eV": 0.0}, "structure": {"cell": {"a": 7.505, "c": 16.56}, "sites": [["Cs", "2a", 0, 0, 0], ["Rb", "2c", 0, 0.5, 0.25], ["Tl", "2b", 0, 0, 0.5], ["Tl", "2d", 0, 0.5, 0.75], ["Br", "8g", 0.1566, 0.238, 0.4107], ["Br", "8g", 0.1687, 0.7368, 0.8352]], "relaxed_in": "r²SCAN+rVV10", "starting_structure": "a calculated one from the Alexandria database"}, "ground_state": {"method": "r²SCAN+rVV10", "program": "dft", "energy_above_hull_meV_per_atom": 23, "magnetic_order": "none"}, "notes_on_the_results": {"notes": ["Two bands meet at the valence top, to within 5 meV."]}, "run_times": {"this_property": ["r²SCAN+rVV10 single point with band energies, 5 runs (12 atoms, 3×3×3 k-mesh): from 8 s (bands at 24 k-points) to 53 s (bands at 320 k-points) on 16 vCPUs, summing to 1.8 min.", "BoltzTraP2, band interpolation and Boltzmann transport (12 atoms, 9 bands, 242 irreducible k-points): 5 s on 4 vCPUs (AMD EPYC).", "Together these used 29 vCPU-minutes."]}}